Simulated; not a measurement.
{"formula": "Al10Si2O19", "space_group": "Cmc2_1", "property": "relaxed structure and formation energy", "method": {"name": "r²SCAN", "program": "dft", "known_error": "On oxides and halides in our tests, it missed measured formation enthalpies by 0.07 eV per atom and volumes by 1% on average. Its competing phases and elements may have used any of our builds. Put on one zero, their energies agreed within 0.13 meV per atom in nine of ten, but about one magnetic run in fifty ended in another state."}, "notes": ["A learned potential took the relaxation's first steps, and DFT finished it. No distortion of lower symmetry was looked for, except any that an order of spins or orbitals brings, so the crystal may be unstable against one.", "The hull is built from a list of measured and predicted phases of these elements, in the same method. Most of those were relaxed by a learned potential and then loosely by DFT, which in a few left the potential's cell as it was.", "A label such as Al1 counts that element's sites, in the structure's order.", "The formation energy is relative to fcc Al, diamond Si and O₂ molecules.", "The relaxed crystal is itself among the listed phases, one from the Materials Project.", "The gap in r²SCAN is typically 20 to 30% too narrow, by our tests."], "values": {"formation_energy_eV_per_atom": -3.175, "energy_above_hull_meV_per_atom": 81, "cohesive_energy_eV_per_atom": 6.38, "band_gap_eV": 4.22, "gap_is_direct": false, "least_direct_gap_eV": 4.25, "density_g_per_cm3": 3.13, "volume_Å3_per_atom": 10.78, "magnetic_order": "none", "dimensions_of_bonding": 3, "is_polar": true, "nearest_neighbours_Å": {"Si–O": 1.6, "Al–O": 1.69}, "neighbours": {"Al1, Al2, Al5 and Al6": "4 O at 1.70 to 1.88 Å [AlO₄ tetrahedron, uneven bonds, angles 94 to 125°]", "Al3": "5 O (4 at 1.79 to 1.88 and 1 at 2.11 Å) [distorted AlO₅ trigonal bipyramid]", "Al4": "4 O (1 at 1.69, 2 at 1.82 and 1 at 1.86 Å) [AlO₄ tetrahedron, angles 101 to 120°]", "Al7 and Al8": "6 O at 1.85 to 2.06 Å [AlO₆ octahedron, uneven bonds, angles 78 to 104°]", "Si1": "4 O (1 at 1.60 and 3 at 1.67 Å) [SiO₄ tetrahedron]", "Si2": "5 O (4 at 1.66 to 1.72 and 1 at 2.02 Å) [SiO₅ trigonal bipyramid]", "O1, O4 and O11": "3 Al at 1.71 to 1.88 Å", "O2, O6, O7, O12 and O13": "1 Si at 1.66 to 1.72 Å and 2 Al at 1.79 to 1.94 Å", "O3": "1 Si at 1.60 Å and 2 Al at 2.06 Å", "O5": "3 Al (1 at 1.83 and 2 at 1.92 Å) and 1 Si at 2.02 Å", "O8": "4 Al (1 at 1.88, 2 at 1.96 and 1 at 2.11 Å)", "O9": "3 Al (1 at 1.69 and 2 at 1.92 Å)", "O10": "2 Al at 1.70 and 1.73 Å (150° apart)", "O14 and O15": "3 Al at 1.72 to 1.89 Å"}, "shortest_distances_of_other_pairs_Å": {"Al–Si": 2.84, "Al–Al": 2.85}, "lowest_mixture_of_other_formulas": [{"formula": "Al2SiO5", "space_group": "P-1", "share_of_atoms": 0.516, "formation_energy_eV_per_atom": -3.207, "structure_is_from": "the Materials Project"}, {"formula": "Al2O3", "space_group": "R-3c", "share_of_atoms": 0.484, "formation_energy_eV_per_atom": -3.308, "structure_is_from": "the Materials Project"}], "energy_above_that_mixture_meV_per_atom": 81}, "measured": ["Measured on Al5SiO9.5 (alloy, mullite, Pbam): density 3.1 g/cm³ (single crystal, 298 K).", "Measured on Al5SiO9.5 (alloy, mullite, Pbam): density 3.11 g/cm³ (single crystal, 298 K)."], "structure": {"cell": {"a": 5.865, "b": 29.972, "c": 7.607}, "sites": [["Al", "4a", 0, 0.0248, 0.0012], ["Al", "4a", 0, 0.1016, 0.3426], ["Al", "4a", 0, 0.2816, 0], ["Al", "4a", 0, 0.3553, 0.3689], ["Al", "4a", 0, 0.3976, 0.849], ["Al", "4a", 0, 0.4697, 0.5187], ["Al", "8b", 0.2427, 0.4408, 0.1726], ["Al", "8b", 0.2455, 0.1896, 0.1862], ["Si", "4a", 0, 0.1195, 0.9625], ["Si", "4a", 0, 0.258, 0.3623], ["O", "4a", 0, 0.0256, 0.607], ["O", "4a", 0, 0.08, 0.1179], ["O", "4a", 0, 0.0989, 0.7688], ["O", "4a", 0, 0.1576, 0.276], ["O", "4a", 0, 0.229, 0.1229], ["O", "4a", 0, 0.2841, 0.5594], ["O", "4a", 0, 0.3044, 0.2302], ["O", "4a", 0, 0.3353, 0.8201], ["O", "4a", 0, 0.4021, 0.2447], ["O", "4a", 0, 0.4221, 0.6476], ["O", "4a", 0, 0.476, 0.1003], ["O", "8b", 0.2318, 0.151, 0.9864], ["O", "8b", 0.2437, 0.2302, 0.3797], ["O", "8b", 0.2453, 0.0912, 0.4591], ["O", "8b", 0.2473, 0.4682, 0.3903]], "relaxed_in": "r²SCAN", "before_relaxation": {"source": "a calculated one from the Materials Project", "space_group": "Cmc2_1", "cell": {"a": 5.919, "b": 30.292, "c": 7.688}, "sites": [["Al", "4a", 0, 0.0245, 0], ["Al", "4a", 0, 0.1013, 0.3426], ["Al", "4a", 0, 0.2809, 0.0041], ["Al", "4a", 0, 0.3551, 0.3685], ["Al", "4a", 0, 0.3984, 0.8495], ["Al", "4a", 0, 0.4703, 0.5184], ["Al", "8b", 0.2428, 0.4407, 0.173], ["Al", "8b", 0.2463, 0.1889, 0.1882], ["Si", "4a", 0, 0.1193, 0.9639], ["Si", "4a", 0, 0.2574, 0.3657], ["O", "4a", 0, 0.0258, 0.6065], ["O", "4a", 0, 0.0796, 0.1183], ["O", "4a", 0, 0.0988, 0.7701], ["O", "4a", 0, 0.1571, 0.2749], ["O", "4a", 0, 0.2286, 0.1266], ["O", "4a", 0, 0.284, 0.5614], ["O", "4a", 0, 0.3038, 0.2327], ["O", "4a", 0, 0.336, 0.8183], ["O", "4a", 0, 0.4019, 0.245], ["O", "4a", 0, 0.4237, 0.6508], ["O", "4a", 0, 0.4753, 0.099], ["O", "8b", 0.2323, 0.1509, 0.9867], ["O", "8b", 0.2437, 0.2294, 0.3832], ["O", "8b", 0.2448, 0.0914, 0.4601], ["O", "8b", 0.2469, 0.4685, 0.3897]]}}, "notes_on_the_results": {"notes": ["Through its 4 to 6 O, each Al shares edges with 0 to 3 Al and 0 to 1 Si, and corners with 4 to 8 Al (Al–O–Al 115 to 150°) and 0 to 3 Si. Through its 4 O, Si1 shares corners with 8 Al. Through its 5 O, Si2 shares edges with 3 Al, and corners with 5 Al.", "Another structure of this formula, one from the Materials Project in space group Pm, lies 7 meV per atom below the crystal. That structure has a formation energy of −3.181 eV per atom and 11.2 Å³ per atom, and is listed with 31 atoms in its primitive cell. On its own mesh of k-points, that structure's gap is 4.7 eV in r²SCAN.", "No moments survive from a start with parallel spins.", "The band gap is indirect, from a point near k = (0.2, 1, 0) to Γ. At their nearest, the two edges' k-points lie 0.30 Å⁻¹ apart. The least direct gap lies at Γ. Here k is in the reciprocal axes of the conventional cell."]}, "run_times": {"relaxation_and_ground_state": ["The learned potential PET-MAD, first guess at the structure, which DFT may not use (62 atoms): 33 s on 4 vCPUs (AMD EPYC).", "r²SCAN single point, 2 runs (62 atoms): 20 s (60 k-points) and 23 s (20 k-points, spin-polarised) on 16 vCPUs (AMD EPYC).", "r²SCAN relaxation (62 atoms, 20 k-points, 8 steps): 25 s on 16 vCPUs (AMD EPYC).", "r²SCAN single point with band energies, 2 runs (62 atoms, 20 k-points): 23 s (bands at 11 k-points) and 30 s (bands at 33 k-points) on 16 vCPUs (AMD EPYC).", "Together these used 34 vCPU-minutes."]}}